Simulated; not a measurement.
{"formula": "TaVMn", "space_group": "Imma", "property": "magnetic moments under pressure", "method": {"name": "r²SCAN, from cells of slightly less and more volume with the shape and atoms relaxed, at 0 K", "program": "dft", "known_error": "In our tests of r²SCAN on three strongly magnetic metals, the net moment's fall with pressure was within 12% of the measured one in two of them, but three times too small in YFe₂, and in 29 crystals whose d ln m/d ln V was 1 or more, another meta-GGA found no magnetic order in half, and typically differed by a factor of two in the rest."}, "notes": ["r²SCAN can give V, Cr or Mn moments that are too large, or that the real metal lacks, and may then make it far too soft. In one test, on ten metals in which a third or more of the atoms were of those elements and had at least 1 μB, three bulk moduli were 24 to 43% below the measured ones, and the rest within 18%.", "The values leave out spin–orbit coupling.", "The remaining notes are on the crystal's structure and ground state.", "r²SCAN can give a metal moments that are too large, or that the real one lacks, and can choose the wrong order."], "caution": "The crystal's structure or ground state is in some doubt; see the notes after the results.", "structure": {"cell": {"a": 4.933, "b": 5.023, "c": 6.89}, "sites": [["Ta", "4e", 0, 0.25, 0.6269], ["V", "4c", 0.25, 0.25, 0.25], ["Mn", "4a", 0, 0, 0]], "relaxed_in": "r²SCAN", "starting_structure": "a calculated one from the Alexandria database"}, "values": {"log_moment_slope_with_log_volume": 3.69, "hydrostatic_bulk_modulus_GPa": 188}, "ground_state": {"method": "r²SCAN", "program": "dft", "energy_above_hull_meV_per_atom": 5, "magnetic_order": "antiferromagnetic"}, "notes_on_the_results": {"notes": ["With 2% less and more volume (steps of 0.02 in ln V), and the shape and atoms relaxed, in the same magnetic order, the pressure changes by +3.97 and −3.56 GPa, which is a bulk modulus of 188 GPa. Each 1% of volume changes a by 0.30%, b by 0.34% and c by 0.36%.", "The integral of the spin density's size, which is 0.96 μB per atom, changes by −7.27% when squeezed and by +7.47% when stretched, so d ln m/d ln V is 3.69.", "The remaining notes are on the crystal's structure and ground state.", "In its magnetic order, a distortion strains the crystal by up to 0.3%, which is averaged out in the structure that is given."]}, "run_times": {"this_property": ["r²SCAN relaxation in a fixed cell, 7 runs (12 atoms, 500 k-points, spin-polarised): from 31 s (1 step) to 54 s (3 steps) on 16 vCPUs (AMD EPYC), summing to 5.2 min."]}}